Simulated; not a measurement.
{"formula": "Ta5Mo4Ni", "space_group": "P4/mmm", "property": "a calculation that gave no result", "of": {"calculation": "a calculation of field gradients", "settings": {"element": "Mo", "spin_orbit": false}}, "method": {"name": "a calculation of field gradients, for the crystal as relaxed in r²SCAN", "program": "dft"}, "caution": "The crystal's structure or ground state is in some doubt; see the notes after the results.", "structure": {"cell": {"a": 3.216, "c": 15.691}, "sites": [["Ta", "1a", 0, 0, 0], ["Ta", "2g", 0, 0, 0.2051], ["Ta", "2g", 0, 0, 0.4053], ["Mo", "2h", 0.5, 0.5, 0.1023], ["Mo", "2h", 0.5, 0.5, 0.3084], ["Ni", "1d", 0.5, 0.5, 0.5]], "relaxed_in": "r²SCAN", "starting_structure": "a calculated one from the Alexandria database"}, "ground_state": {"method": "r²SCAN", "program": "dft", "energy_above_hull_meV_per_atom": 41, "magnetic_order": "antiferromagnetic"}, "notes_on_the_results": {"notes": ["The electrons settled in another state when they were calculated again.", "The remaining notes are on the crystal's structure and ground state.", "Only some starts reach its moments, and DFT often gives such a metal moments that the real one lacks, so this one's may not be real."]}, "run_times": {"this_calculation": ["r²SCAN single point with electric field gradients, 3 runs (20 atoms, spin-polarised): from 66 s (256 k-points) to 80 s (675 k-points) on 16 vCPUs (AMD EPYC), summing to 3.7 min."]}}